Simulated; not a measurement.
{"formula": "Ba3Ti4Ta4O21", "space_group": "C2/c", "property": "band gap under pressure", "method": {"name": "r²SCAN, from cells of slightly less and more volume with the shape and atoms relaxed, at 0 K", "program": "dft", "known_error": "In our tests of r²SCAN on nine mostly stiff crystals without moments, the gap's dE/d ln V was on average 1.0 eV from the measured one and its dE/dP 7 meV per GPa, though a soft crystal's error per GPa can be many times that."}, "notes": ["The slopes leave out spin–orbit coupling, which can change them.", "The remaining notes are on the crystal's structure and ground state.", "The gap in r²SCAN is typically 20 to 30% too narrow, by our tests."], "structure": {"cell": {"a": 15.644, "b": 9.068, "c": 11.791, "beta": 90.06}, "sites": [["Ba", "4e", 0, 0.0904, 0.25], ["Ba", "8f", 0.2, 0.2953, 0.7503], ["Ti", "8f", -0.0001, 0.2536, 0.9038], ["Ti", "8f", 0.1228, 0.3751, 0.4067], ["Ta", "8f", 0.1194, 0.3785, 0.0931], ["Ta", "8f", 0.1657, 0.0042, 0.4997], ["O", "4e", 0, 0.7093, 0.25], ["O", "8f", -0.0002, 0.2946, 0.4263], ["O", "8f", 0.0833, 0.1029, 0.902], ["O", "8f", 0.0857, 0.1044, 0.6019], ["O", "8f", 0.1013, 0.3991, 0.5732], ["O", "8f", 0.101, 0.3982, 0.9253], ["O", "8f", 0.1008, 0.3993, 0.2519], ["O", "8f", 0.1557, 0.1744, 0.3976], ["O", "8f", 0.1579, 0.1739, 0.1011], ["O", "8f", 0.2395, 0.426, 0.4023], ["O", "8f", 0.2413, 0.4272, 0.1013]], "relaxed_in": "r²SCAN", "starting_structure": "a calculated one from the Materials Project"}, "values": {"gap_slope_with_pressure_meV_per_GPa": 17.1, "gap_slope_with_log_volume_eV": -2.59, "least_direct_gap_slope_with_log_volume_eV": -2.59, "hydrostatic_bulk_modulus_GPa": 152}, "ground_state": {"method": "r²SCAN", "program": "dft", "energy_above_hull_meV_per_atom": 0, "band_gap_eV": 2.73, "band_gap_with_spin_orbit_eV": 2.73, "magnetic_order": "none"}, "notes_on_the_results": {"notes": ["With 2% less and more volume (steps of 0.02 in ln V), and the shape and atoms relaxed, the pressure changes by +3.14 and −2.93 GPa, which is a bulk modulus of 152 GPa. Each 1% of volume changes a by 0.31%, b by 0.30% and c by 0.40%, and the angles too.", "The r²SCAN gap changes by +54 meV when squeezed and by −50 meV when stretched, so dE/d ln V is −2.59 eV and dE/dP is 17.1 meV per GPa.", "The gap stays direct, so the least direct gap has nearly the same slope."]}, "run_times": {"this_property": ["r²SCAN relaxation in a fixed cell, 7 runs (64 atoms, 48 k-points): from 84 s (4 steps) to 5.4 min (6 steps) on 16 vCPUs, summing to 16 min.", "r²SCAN single point with band energies, 3 runs (64 atoms, 18 k-points, bands at 17 k-points): 20 to 34 s each on 16 vCPUs (Intel Xeon), summing to 77 s.", "Together these used 4.5 vCPU-hours."]}}